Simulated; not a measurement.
{"formula": "Cu2U3O8(CO3)2(OH)2·4H2O", "space_group": "P-1", "property": "orbital make-up of the electronic states", "method": {"name": "r²SCAN+U+rVV10 (U = 3 eV on Cu), with Löwdin's projections of the states", "program": "our DFT code", "known_error": "In our tests on eleven compounds of Cr to Ni, VASP's U, which acts on other orbitals than our DFT code's, gave the d states 1 to 9 points more of the valence edge, in one made the lowest empty state another band's, and moved the d states' centre up by up to 0.4 eV and the anion's p down by up to 0.6 in the five where those were compared, while another choice of orbitals often changes a share by 10 to 60% of itself."}, "notes": ["Our DFT code projects the states on free atoms' orbitals, made orthogonal by Löwdin's method, and our own script averages over energy, so counts and shares are approximate.", "A shell's centre is the mean energy of the middle 80% of its filled states, over all its element's atoms, and its marks are the means around their 10% and 90% points. Its count includes its share of the bonds, so a formally empty shell has one too.", "What a shell has below the lowest energy that is counted, as in the 2s bands of N, O and F, is left out, so its count can be short.", "Energies are from the valence-band top, and states are counted down to −12 eV. A shell may have gaps between its marks, so its centre is a mean and needn't be a level. Weight in a distant band can pull a mark far out, and the centre too.", "The U lowers the filled states of the shell that it acts on and raises the empty ones, so these figures depend on its size.", "In reality the 5f states of U are much changed by spin–orbit coupling and by correlation, which are left out, so their figures are only a rough guide.", "The shares of the highest filled and the lowest empty state are means over any states that are degenerate with them. Those within 0.3 eV can differ, since a flatter band nearby can outweigh that state.", "The rest of the states lies in shells that aren't named, such as most elements' outer s, or in no orbital, as between the atoms. Most metals' empty p shells aren't projected on, so their neighbours' counts and shares take in part of that weight.", "The d shell of U is wide enough to take in part of the neighbours' states, so its weight in the filled states can be too high.", "The remaining notes are on the crystal's structure and ground state.", "In our tests on ten oxides and oxychlorides of divalent Cu, the gap in r²SCAN with a U missed measured ones by 0.4 eV on average, and was from 1.0 too narrow to 0.4 too wide.", "With spin–orbit coupling a gap in r²SCAN+U+rVV10 is usually too narrow, so it needn't be nearer the real one than the gap without.", "r²SCAN+U+rVV10 can choose the wrong magnetic order, or give one to a crystal that really has none."], "caution": "The crystal's structure or ground state is in some doubt; see the notes after the results.", "values": {"filled_shells": {"Cu 3d": {"electrons_per_atom": 9.2, "centre_eV": -3.13, "lower_mark_eV": -5.4, "upper_mark_eV": -1.3}, "U 6d": {"electrons_per_atom": 1.7, "centre_eV": -3.45, "lower_mark_eV": -6.3, "upper_mark_eV": -2.2}, "U 5f": {"electrons_per_atom": 2.5, "centre_eV": -1.88, "lower_mark_eV": -3.5, "upper_mark_eV": -0.6}, "H 1s": {"electrons_per_atom": 0.3, "centre_eV": -7.05, "lower_mark_eV": -8.1, "upper_mark_eV": -4.1}, "C 2p": {"electrons_per_atom": 1.4, "centre_eV": -6.24, "lower_mark_eV": -7.1, "upper_mark_eV": -4.8}, "O 2p": {"electrons_per_atom": 4.7, "centre_eV": -3.14, "lower_mark_eV": -7.1, "upper_mark_eV": -0.9}}, "shares_within_0.3_eV_of_the_valence_band_top_percent": {"O 2p": 72, "U 5f": 14, "Cu 3d": 8, "U 6d": 1, "the rest": 6}, "shares_within_0.3_eV_of_the_conduction_band_bottom_percent": {"U 5f": 91, "Cu 3d": 5, "O 2p": 3, "the rest": 1}, "shares_of_the_highest_filled_state_percent": {"O 2p": 84, "Cu 3d": 10, "U 6d": 1, "the rest": 5}, "shares_of_the_lowest_empty_state_percent": {"U 5f": 99, "O 2p": 1}, "other_spins_edge_below_the_valence_band_top_eV": 0.11, "other_spins_edge_above_the_conduction_band_bottom_eV": 0.0, "top_and_bottom_have_opposite_spins": false}, "structure": {"cell": {"a": 6.898, "b": 7.722, "c": 7.715, "alpha": 90.09, "beta": 91.59, "gamma": 94.32}, "sites": [["Cu", "2i", 0.2643, 0.4964, 0.4939], ["U", "1a", 0, 0, 0], ["U", "2i", 0.4834, 0.862, 0.8033], ["H", "2i", 0.1667, 0.6685, 0.2206], ["H", "2i", 0.1826, 0.3207, 0.7741], ["H", "2i", 0.3234, 0.4875, 0.8226], ["H", "2i", 0.3679, 0.5999, 0.1837], ["H", "2i", 0.5258, 0.2426, 0.5403], ["C", "2i", 0.0278, 0.23, 0.3187], ["O", "2i", 0.0045, 0.8054, 0.1373], ["O", "2i", 0.0359, 0.3344, 0.4455], ["O", "2i", 0.1352, 0.8409, 0.7419], ["O", "2i", 0.178, 0.1857, 0.2391], ["O", "2i", 0.2511, 0.5749, 0.2495], ["O", "2i", 0.2865, 0.4022, 0.7311], ["O", "2i", 0.3154, 0.013, 0.991], ["O", "2i", 0.4615, 0.679, 0.5592], ["O", "2i", 0.4452, 0.665, 0.9318], ["O", "2i", 0.5181, 0.0541, 0.6733]], "relaxed_in": "r²SCAN+U+rVV10 (U = 3 eV on Cu)", "starting_structure": "a measured one from the Crystallography Open Database"}, "ground_state": {"method": "r²SCAN+U+rVV10", "program": "our DFT code", "energy_above_hull_meV_per_atom": 0, "magnetic_order": "ferromagnetic", "kind_of_order_is_decided_in_this_method": false}, "notes_on_the_results": {"notes": ["The remaining notes are on the crystal's structure and ground state.", "The magnetic order is undecided, since the lowest states are too close to rank with confidence.", "The gap depends on the order: in r²SCAN+U+rVV10 and on the same k-points, another state, with opposed spins and no net moment, has a gap that is 0.05 eV wider.", "The electrons with a U may settle in several states, and this is the lowest that a search found in this cell."]}, "run_times": {"this_property": ["Our DFT code, r²SCAN+U+rVV10 single point with density of states (37 atoms, 4×4×4 k-mesh, 8×8×8 k-mesh for the density of states, spin-polarised): 4.8 min on 16 vCPUs (AMD EPYC)."]}}